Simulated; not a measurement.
{"formula": "Cs6ZnCoO5", "space_group": "Cm", "property": "magnetic ground state among collinear orders", "method": {"name": "r²SCAN+U+rVV10 (U = 2.3 eV on Co)", "program": "dft", "known_error": "On oxides and halides with a U in our tests, it told rightly whether a magnet has a net moment or is an antiferromagnet in 158 of 184, missed measured ordered moments by 0.3 μB on average, and gave an order to 10 of 11 that really have none. Its competing phases and elements may have used any of our builds. Put on one zero, their energies agreed within 0.13 meV per atom in nine of ten, but about one magnetic run in fifty ended in another state."}, "notes": ["The moments are spins alone, and a site's is that within a sphere whose radius is about 0.4 of its atom's shortest bond.", "A label such as O1 counts that element's sites, in the structure's order.", "In our tests on oxides, the gap in r²SCAN with a U missed measured ones by 0.5 eV on average, and was about as often too wide as too narrow."], "caution": "Some of these results are doubtful; see the notes after them.", "structure": {"cell": {"a": 7.383, "b": 12.22, "c": 7.201, "beta": 95.94}, "sites": [["Cs", "2a", 0, 0, 0], ["Cs", "2a", 0.2881, 0, 0.6196], ["Cs", "4b", 0.1429, 0.2609, 0.3209], ["Cs", "4b", 0.1392, 0.2897, 0.8155], ["Zn", "2a", 0.8292, 0, 0.5087], ["Co", "2a", 0.4331, 0, 0.1362], ["O", "2a", 0.5965, 0, 0.366], ["O", "4b", 0.3472, 0.1315, 0.0449], ["O", "4b", 0.4407, 0.3677, 0.5911]], "relaxed_in": "r²SCAN+U+rVV10 (U = 2.3 eV on Co)", "starting_structure": "a calculated one from the Open Quantum Materials Database"}, "values": {"magnetic_order": "ferromagnetic", "kind_of_order_is_decided_in_this_method": false, "net_moment_μB_per_formula_unit": 3.0, "magnetisation_T": 0.11, "site_moments_μB": {"Co": 2.35, "O1": 0.07, "O2": 0.16}, "list_of_orders": [{"order": "spins opposed in half of the Co–Co pairs at 7.14 Å and all at 7.20 Å", "energy_meV_per_magnetic_atom": -0.3}, {"order": "spins opposed in none of the Co–Co pairs at 7.14 Å and all at 7.20 Å", "energy_meV_per_magnetic_atom": -0.2}, {"order": "spins opposed in half of the Co–Co pairs at 7.14 Å and none at 7.20 Å", "energy_meV_per_magnetic_atom": -0.2}, {"order": "spins opposed in all of the Co–Co pairs at 7.14 Å and all at 7.20 Å", "energy_meV_per_magnetic_atom": -0.1}, {"order": "parallel spins", "energy_meV_per_magnetic_atom": 0}]}, "ground_state": {"method": "r²SCAN+U+rVV10", "program": "dft", "energy_above_hull_meV_per_atom": 8}, "notes_on_the_results": {"notes": ["By their coarse meshes of k-points, the list's energies can be several meV off.", "The magnetic order is undecided, since the lowest states are too close to rank with confidence. One of them has opposed spins and no net moment, and the values are for another. The spins lie 7.1 Å or more apart and hardly couple, so they would be paramagnetic at all but the lowest temperatures.", "No state is clearly lower than this one, of those found from seven collinear starts. The list's distances and energies, per Co, are from rougher runs with fewer k-points, on the structure relaxed from parallel spins. With the full k-points, and relaxed only where that promised a gain, the best other state lies 0.3 meV per Co lower. That is so slight that parallel spins are shown by convention. The gap depends on the order: in r²SCAN+U+rVV10 and on the same k-points, another state, with opposed spins and no net moment, has a gap that is 0.08 eV wider. The list leaves out further states, from 0.0 up.", "The electrons with a U may settle in several states, and this is the lowest that a search found in this cell."]}}